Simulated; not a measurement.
{"property": "capture of carriers at a defect's level", "host": "wurtzite AlN", "formula": "AlN", "space_group": "P6_3mc", "defect": "an interstitial Al", "symbol": "Al_i", "level": "(+3/+2)", "series": ["Capture at the levels of Al_i in wurtzite AlN", "Capture at the (+3/+2) level of Al_i in wurtzite AlN, alone and with a neighbouring defect", "Capture at the (+3/+2) level of interstitials in wurtzite AlN", "Capture at the (+3/+2) level of interstitial Al, in several hosts"], "method": "Every value is calculated by DFT, and not measured, in our plane-wave PAW DFT code. Each is under its method's name: the screened hybrid HSE06; DD-r²SCAN, which is r²SCAN with a share of 1/ε∞ = 0.236 of unscreened exact exchange; the middle-range hybrid HISS; or plain r²SCAN, whose gap is too narrow. The cell has 160 sites, on r²SCAN's lattice, with one mean-value k-point and smooth cutoffs centred on 480 eV (HSE06 and HISS) and 510 eV (DD-r²SCAN and r²SCAN). Each charge's start came from a search of many sites, shapes and spins in r²SCAN and HSE06. HSE06 relaxed those starts. To find two states that a downhill path joins, one charge's structure is then given the other charge and relaxed. Each method relaxed both states at those spins, and followed each along the line through the minima, with closed shells kept unpolarised. Lower electronic states were searched for at both minima's structures, and not at the other points. The points take a looser SCF tolerance than the default, which moved a test's energy by under 0.2 meV. Where the carrier leaves its orbital on the defect, the difference of the two curves is extended as a straight line. Levels have Kumagai and Oba's correction (Phys. Rev. B 89, 195205), and count from that method's own band edges. The ions beyond the cell are added, as a second vibration that a point charge displaces, to the relaxation energies, Huang–Rhys factors, light, barriers and cross-sections. Cross-sections follow Alkauskas, Yan and Van de Walle (Phys. Rev. B 90, 075202), on each method's anharmonic curves. All take HSE06's electron–phonon coupling with the bands within 26 meV of the edge, uncorrected for the cell's charge, and a point charge's Sommerfeld factor at HSE06's harmonic mean mass. That analysis is by our own code. There is no spin–orbit coupling, dispersion term, vibrational entropy or narrowing of the gap by vibrations.", "lab_check": {"result": "This kind missed most of the marks that were set before it was compared with measurements. Only its levels passed. The figures are HSE06's, mostly for Si, Ge and GaN, and no gate oxide or silicon nitride was checked.", "levels": "Passed in HSE06 and DD-r²SCAN, and missed in the other two. 55 of 57 were found, and missed by 0.13 eV on average (10% of the gap), and by up to 0.67. DD-r²SCAN's missed by 0.13, HISS's by 0.18 and r²SCAN's by 0.28. Differences within a host missed by 0.14 eV, which is 90% of their mean size, though those over 0.2 eV had the right sign in 93% of pairs. The only three in oxides (Ga₂O₃ and ZnO) were all about 0.4 eV too shallow (34 to 71% of their depth). HSE06's gaps of GaN and AlN are 8% too narrow, and the other hybrids' 5 to 16% too wide. Oxides' gaps may be further off.", "relaxation_energies": "Missed. 20 were too large by 0.17 eV on average (53% of the measured mean), as an offset and not a factor, and the other hybrids' were larger still. In GaN about 0.07 eV of that comes from how the measured ones are defined. Changes within a host were good to 28%, and those over 0.1 eV had the right sign in 96% of pairs. Ten phonon energies were 37% too low, largely as they leave out the ions beyond the cell.", "light": "Missed. All 16 energies were too low, by 0.45 eV on average (17%; DD-r²SCAN's missed by 12% and HISS's by 11%) and by up to 1.3 in ZnO, though changes over 0.2 eV within a host all had the right sign. Ten widths in GaN were within 11% on average, but their order was unreliable.", "cross_sections": "Missed badly. 30 of 44 got a value. The 16 that release under three times their relaxation energy were off by a median factor of 10, and by up to 10⁵. The other 14 were off by a median factor of about 6,000, and by up to 10¹⁰ or more, nearly all too low, as were all 7 at attractive centres.", "barriers": "Missed. The cross-sections' own had a value for only 11, which missed by 0.02 eV on average, or as much as their size. Of the 16 classical barriers on the curves, 8 were under 0.1 eV, and the rest were 0.12 to 2.3 eV. So a high barrier or a small cross-section here doesn't show that the real capture is slow."}, "known_error": "A random sample, of 69 levels of 25 defects, was repeated in HSE06 in a cell about twice as large, at one k-point. In gaps over 2 eV the levels moved by 0.3% of the gap on average, the relaxation energies by 1.5% of their mean and the barriers by 5% of theirs. In narrower gaps those were 1.3%, 7% and 27%, the last mostly in a few cases. Cross-sections typically moved under twofold, but at worst by over 10⁵ (in Ge). By the later, fuller set of those repeats, about one in nine distances between the minima, and one in seven Huang–Rhys factors, moved by 10% or more. Searching 26 crossings in all coordinates changed their barriers by about 20% of their mean, and lowered 5 by over 0.1 eV. In a small cell, VASP's HSE06 repeated 172 sums of the two relaxation energies to 0.3% of their mean in the wider gaps, and to 0.5% in the narrower. In one more it ended in another electronic state, and was 55% higher. A barrier that rests on an extended curve is rough. Searching 47 defects again, with three times the random moves, found a state that was over 0.1 eV lower at 5 of their 154 stable charges (3%), all in oxides.", "definitions": "Q is the mass-weighted distance along the straight line from the higher charge's minimum (x = 0) to the lower's (x = 1). A charge's relaxation energy is its energy at the other's structure above its own minimum. Its phonon energy is from the cell's curvature along Q about that minimum, and its Huang–Rhys factor counts the phonons in its relaxation. A barrier on the curves is the least classical energy at which the two states meet, with the carrier at its band's edge. Tunnelling or a crossing off the line can make a real activation energy far lower, and a repulsive centre's field adds to it. Marcus's is (released − λ)²/4λ, for the mean relaxation energy λ, where the two are within twofold. A capture is inverted if it releases more than the final charge's relaxation energy. Light's energies are vertical ones, between the level and that band's edge. They're given where they lie in the gap and both charges keep the carrier on the defect, and don't show that it glows. A width is at half height, for a Gaussian. It takes one vibration along the line for all those in the cell, and so is narrower than they would give wherever soft and stiff ones both take part. A cross-section is for direct capture by many phonons alone, into one final structure, and is the coefficient over √(3kT/m), with the density-of-states mass. It leaves out capture through excited or hydrogen-like states, other vibrations, Auger capture and light, so a real one can be far larger. The carrier is taken to be in its band, though many oxides trap holes by themselves. A host's atom between the sites, with an empty site beside it, has sometimes just swung aside by about 1 Å, with its bonds whole. A small v is a vacancy.", "notes_with_values_in_HSE06_unless_they_name_another_method": ["Some of these results are doubtful; see the notes after them."], "band_gap_eV": {"HSE06": 5.59, "DD-r²SCAN": 6.65, "HISS": 6.62, "r²SCAN": 4.91}, "level_above_valence_band_eV": {"HSE06": 3.82, "DD-r²SCAN": 4.25, "HISS": 4.33, "r²SCAN": 3.13}, "distance_between_the_minima_u½Å": {"HSE06": 5.24, "DD-r²SCAN": 5.3, "HISS": 5.33, "r²SCAN": 5.23}, "longest_move_of_an_atom_Å": {"HSE06": 0.63, "DD-r²SCAN": 0.64, "HISS": 0.65, "r²SCAN": 0.64}, "part_of_each_relaxation_energy_from_ions_beyond_the_cell_eV": 0.2, "states": [{"charge": 3, "net_spin_μB": 0, "structure_in_HSE06": "One Al lies between the sites, with 5 N at 1.82 to 2.14 Å and 5 Al at 2.39 to 2.50 Å. Of the host's other atoms, these have drawn together: N–Al from 3.08 to 2.02 Å and Al–Al from 3.07 to 2.52 Å. Of the host's other atoms, these have drawn apart: N–Al from 1.90 to 2.91 Å.", "relaxation_energy_eV": {"HSE06": 1.72, "DD-r²SCAN": 1.81, "HISS": 1.86, "r²SCAN": 1.66}, "phonon_energy_meV": {"HSE06": 36, "DD-r²SCAN": 36, "HISS": 37, "r²SCAN": 35}, "Huang_Rhys_factor": {"HSE06": 45.0, "DD-r²SCAN": 46.0, "HISS": 47.0, "r²SCAN": 43.0}}, {"charge": 2, "net_spin_μB": 1, "structure_in_HSE06": "One Al lies between the sites, with 3 N at 1.83 Å and 6 Al at 2.40 to 2.41 Å.", "relaxation_is_a_rough_one_from_an_extended_curve_in": "HSE06, DD-r²SCAN and r²SCAN", "relaxation_energy_eV": {"HSE06": 1.41, "DD-r²SCAN": 1.66, "HISS": 1.6, "r²SCAN": 1.44}, "phonon_energy_meV": {"HSE06": 30, "DD-r²SCAN": 31, "HISS": 32, "r²SCAN": 31}, "Huang_Rhys_factor": {"HSE06": 42.0, "DD-r²SCAN": 48.0, "HISS": 46.0, "r²SCAN": 42.0}}], "electron_capture": {"reaction": "Al_i(+3) + e⁻ → Al_i(+2)", "centre": "attractive", "energy_released_eV": {"HSE06": 1.78, "DD-r²SCAN": 2.4, "HISS": 2.29, "r²SCAN": 1.77}, "barrier_rests_on_an_extended_curve_in": "HSE06, DD-r²SCAN, HISS and r²SCAN", "barrier_on_the_curves_eV": {"HSE06": 0.07, "DD-r²SCAN": "0.1 to 0.3, by where the extension begins", "HISS": "0.2 to 0.4, by where the extension begins", "r²SCAN": 0.06}, "Marcus's_barrier_eV": {"HSE06": 0.01, "DD-r²SCAN": 0.06, "HISS": 0.04, "r²SCAN": 0.01}, "emitted_light_eV": {"HISS": 0.69}, "its_width_at_0_K_eV": {"HISS": 0.4}, "absorbed_light_that_frees_the_carrier_eV": {"HSE06": 3.5, "DD-r²SCAN": 4.21, "HISS": 4.15, "r²SCAN": 3.43}, "doubts_on_the_cross_section": "A value over 1.4e-13 cm² passes what s-wave scattering allows at 300 K, so it only shows that the capture is very fast.", "direct_multiphonon_cross_section_at_300_K_cm²": {"HSE06": 6.6e-13, "r²SCAN": 8.8e-13}, "in_HSE06": {"coupling_eV_per_u½Å": 0.051, "coupling_taken_at": "Al_i(+2)", "Sommerfeld_factor_at_300_K": 33.0, "coefficient_at_300_K_cm³_per_s": 1.4e-05, "cross_section_cm²": {"150 K": 1.1e-12, "450 K": 5.1e-13}, "its_activation_energy_near_300_K_eV": -0.02}}, "hole_capture": {"reaction": "Al_i(+2) + h⁺ → Al_i(+3)", "centre": "repulsive", "energy_released_eV": {"HSE06": 3.82, "DD-r²SCAN": 4.25, "HISS": 4.33, "r²SCAN": 3.13}, "barrier_on_the_curves_eV": {"DD-r²SCAN": "over 2.5", "HISS": "over 2.5"}, "Marcus's_barrier_eV": {"HSE06": 0.81, "DD-r²SCAN": 0.91, "HISS": 0.98, "r²SCAN": 0.41}, "emitted_light_eV": {"HSE06": 2.09, "DD-r²SCAN": 2.44, "HISS": 2.47, "r²SCAN": 1.47}, "its_width_at_0_K_eV": {"HSE06": 0.47, "DD-r²SCAN": 0.47, "HISS": 0.48, "r²SCAN": 0.46}, "absorbed_light_that_frees_the_carrier_eV": {"HISS": 5.93}, "doubts_on_the_cross_section": "A point charge overstates the repulsion of so heavy or weakly screened a carrier.", "direct_multiphonon_cross_section_at_300_K_cm²": {"HSE06": "under 1e-24", "DD-r²SCAN": "under 1e-24", "HISS": "under 1e-24", "r²SCAN": "under 1e-24"}, "in_HSE06": {"coupling_eV_per_u½Å": 0.011, "coupling_taken_at": "Al_i(+2)", "Sommerfeld_factor_at_300_K": 4.3e-06}}, "agreement_between_methods": {"the_level_lies": {"in the gap's upper half": "HSE06, DD-r²SCAN, HISS and r²SCAN"}, "the_lower_barrier_on_the_curves_is": {"the electron's": "HSE06 and r²SCAN"}, "the_electron's_capture_is": {"inverted": "HSE06, DD-r²SCAN, HISS and r²SCAN"}, "the_hole's_capture_is": {"inverted": "HSE06, DD-r²SCAN, HISS and r²SCAN"}, "range_of_λ_among_the_hybrids_as_percent_of_its_mean": 10}, "atoms_in_HSE06": {"orbital_that_takes_the_carrier": "By Löwdin's projections at x = 0.5 and one k-point, which can make like atoms differ, it has 41% on Al1 (mostly s), 7% on N6 (mostly p), 7% on N4 (mostly p) and 7% on N5 (mostly p), and 3% on the half of the atoms that is furthest from the defect.", "bonds_and_near_distances_that_change_most_Å_from_+3_to_+2": ["N7–Al4 2.017 → 2.820", "N1–Al4 2.913 → 2.198", "Al1–N4 2.140 → 2.712", "Al1–N5 2.145 → 2.714", "Al6–Al4 2.518 → 2.882", "Al5–Al4 2.606 → 2.959"], "columns": "atom | place at x = 0, in Å from the defect's middle | move to x = 1, in Å | moments at x = 0 and 1, in μB | Bader charges likewise", "nearest_atoms": ["Al1 | 0.00 0.00 0.00 | -0.24 -0.14 0.40 | 0.00 0.28 | 2.48 1.73", "N1 | 1.24 0.72 1.12 | 0.00 0.00 -0.09 | 0.00 0.04 | -2.47 -2.53", "N2 | -0.21 -1.80 0.89 | -0.04 -0.06 0.15 | 0.00 0.04 | -2.52 -2.53", "N3 | -1.66 0.72 0.89 | -0.07 0.00 0.15 | 0.00 0.04 | -2.51 -2.53", "N4 | -0.25 1.55 -1.46 | 0.01 0.18 -0.12 | 0.00 0.08 | -2.51 -2.47", "N5 | 1.21 -1.00 -1.46 | 0.15 -0.07 -0.12 | 0.00 0.08 | -2.51 -2.47", "Al2 | -1.99 0.81 -1.06 | 0.16 -0.03 -0.10 | 0.00 0.07 | 2.48 2.46", "Al3 | -0.30 -2.13 -1.07 | 0.06 0.15 -0.10 | 0.00 0.07 | 2.48 2.46", "Al4 | 1.45 0.83 -1.78 | -0.10 -0.06 0.62 | 0.00 0.07 | 2.48 2.46", "N6 | -1.77 -1.02 -1.48 | -0.08 -0.04 -0.10 | 0.00 0.08 | -2.48 -2.47", "Al5 | 1.29 -1.14 -3.48 | 0.05 0.08 0.00 | 0.00 0.01 | 2.48 2.49", "N7 | 1.33 0.77 -3.79 | -0.01 -0.01 -0.18 | 0.00 0.00 | -2.52 -2.48", "Al6 | 3.03 1.75 -3.51 | -0.14 -0.09 0.10 | 0.00 0.00 | 2.48 2.49"]}, "curves_in_HSE06": {"columns": "x | Q in u½Å | the cell's energy in eV above its own minimum, of Al_i(+3) | of Al_i(+2). Brackets mark a point that the curve leaves out, as one charge's electrons are changing their state there or before it, and a dash one that wasn't obtained.", "points": ["-0.57 | -2.97 | 2.667 | –", "-0.45 | -2.37 | 1.455 | –", "-0.33 | -1.71 | 0.639 | –", "-0.22 | -1.16 | 0.255 | (1.513)", "0.00 | 0.00 | 0.000 | (1.131)", "0.17 | 0.87 | 0.089 | 0.936", "0.33 | 1.75 | 0.291 | 0.720", "0.50 | 2.62 | 0.544 | 0.481", "0.67 | 3.49 | 0.824 | 0.251", "0.83 | 4.36 | 1.140 | 0.073", "1.00 | 5.24 | 1.524 | 0.000", "1.24 | 6.49 | 2.305 | 0.206", "1.40 | 7.32 | 3.057 | 0.637", "1.56 | 8.19 | 4.151 | 1.444", "1.72 | 9.02 | 5.594 | 2.657"]}, "host_crystal": {"primitive_cell_Å": ["3.1071 0.0000 0.0000", "-1.5536 2.6908 0.0000", "0.0000 0.0000 4.9789"], "supercell_matrix": [[-4, 0, 0], [1, -2, 2], [2, 5, 0]], "nearest_image_Å": 12.4, "means_over_directions_in_r²SCAN": {"optical_permittivity": 4.24, "static_permittivity": 8.23, "mean_longitudinal_optical_phonon_meV": 113}, "masses_of_one_band_and_valley_in_HSE06": {"electron": {"density_of_states": 0.3, "harmonic_mean": 0.3}, "hole": {"density_of_states": 1.6, "harmonic_mean": 0.64}}}, "notes_on_the_results": {"notes_with_values_in_HSE06_unless_they_name_another_method": ["This Al_i(+2) lies 0.02 eV above the lowest that was found at that charge. The level between the two charges' lowest states is at 3.79 eV from the valence band's edge.", "Al_i(+2) is never the lowest charge (a negative U), by at least 0.16 eV: +3 and +1 are equal at 3.64 eV from the valence band's edge.", "In HSE06, DD-r²SCAN, HISS and r²SCAN an atom moves by over 0.6 Å, so one straight vibration describes the change only roughly.", "In DD-r²SCAN and HISS the bound on the hole's barrier holds only on this straight line. Two parabolas with the mean relaxation energy would cross at under half that height, so a bent path may be far lower."]}, "run_times": ["HSE06 relaxation and search for lower electronic states in our DFT code, 3 runs (161 atoms): 19 to 25 s each on one H100.", "HSE06 in our DFT code: both charges' relaxations, the points of both curves, and the searches for lower electronic states (161 atoms): 116 s on one H100.", "HSE06 relaxation of the perfect supercell, and band edges in the primitive cell, in our DFT code (160 atoms): 16 s on one H200.", "HSE06 electron–phonon couplings with the band edges in our DFT code (161 atoms): 84 s on one H100.", "DD-r²SCAN in our DFT code: both charges' relaxations, the points of both curves, and the searches for lower electronic states (161 atoms): 163 s on one H100.", "DD-r²SCAN relaxation of the perfect supercell, and band edges in the primitive cell, in our DFT code (160 atoms): 17 s on one H200.", "HISS in our DFT code: both charges' relaxations, the points of both curves, and the searches for lower electronic states (161 atoms): 132 s on one H100.", "HISS relaxation of the perfect supercell, and band edges in the primitive cell, in our DFT code (160 atoms): 34 s on one H200.", "r²SCAN in our DFT code: both charges' relaxations, the points of both curves, and the searches for lower electronic states (161 atoms): 448 s on 32 vCPUs (AMD EPYC 9755).", "r²SCAN relaxation of the perfect supercell, and band edges in the primitive cell, in our DFT code (160 atoms): 12 s on one H200."]}